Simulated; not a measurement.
{"formula": "C3H3O3N2Br", "space_group": "P2_1/m", "property": "spin–orbit splittings at the band edges", "method": {"name": "r²SCAN with spin–orbit coupling", "program": "dft", "known_error": "In our tests on 11 semiconductors with no atom heavier than tellurium, r²SCAN's split-off energies were typically 5% under the measured ones (in Carrier and Wei, arXiv:cond-mat/0403409), while its gaps are usually too narrow, and its spin splittings have had only one test against measurement (Sakano et al., arXiv:1205.3005)."}, "notes": ["The bands, and so the gap, were made self-consistent with spin–orbit coupling, with no atom moved.", "The crystal has an inversion, which with time reversal keeps every level twofold, so no band's spins are split.", "Coordinates of k are in the reciprocal axes of the conventional cell.", "The remaining notes are on the crystal's structure and ground state.", "In a crystal of molecules, the gap in r²SCAN+rVV10 was typically 35 to 45% narrower than by G₀W₀ in our tests."], "structure": {"cell": {"a": 6.731, "b": 6.112, "c": 6.959, "beta": 106.7}, "sites": [["C", "2e", 0.0471, 0.25, 0.2123], ["C", "2e", 0.5998, 0.25, 0.7608], ["C", "2e", 0.7365, 0.25, 0.9587], ["H", "2e", 0.2109, 0.25, 0.2223], ["H", "4f", 0.0056, 0.1034, 0.2814], ["O", "2e", 0.2348, 0.25, 0.6601], ["O", "2e", 0.4271, 0.25, 0.9903], ["O", "2e", 0.9394, 0.25, 0.9994], ["N", "2e", 0.4079, 0.25, 0.7764], ["N", "2e", 0.6354, 0.25, 0.0938], ["Br", "2e", 0.6554, 0.25, 0.5166]], "relaxed_in": "r²SCAN+rVV10", "starting_structure": "a measured one from the Crystallography Open Database"}, "values": {"r²SCAN_gap_without_the_coupling_eV": 3.27, "r²SCAN_gap_with_the_coupling_eV": 3.27, "valence_top_at": "zone-boundary point k = (0.5, 0, −0.5)", "conduction_bottom_at": "zone-boundary point k = (0.5, 0, −0.5)", "valence_spin_splitting_meV": 0, "valence_spin_splitting_coefficient_α_eV_Å": 0, "conduction_spin_splitting_meV": 0, "conduction_spin_splitting_coefficient_α_eV_Å": 0}, "ground_state": {"method": "r²SCAN+rVV10", "program": "dft", "energy_above_hull_meV_per_atom": 672, "magnetic_order": "none"}, "notes_on_the_results": {"notes": ["Without the coupling, neither edge is a threefold level that lies clear of the other bands, so no split-off energy is given.", "The remaining notes are on the crystal's structure and ground state.", "Its volume ends 5% smaller than in the measured structure from which it began. The calculation leaves out thermal and zero-point expansion.", "The crystal's relaxation began in space group P2_1 with 24 atoms in the primitive cell, and ended within 0.03 Å of the higher symmetry of space group P2_1/m."]}, "run_times": {"this_property": ["r²SCAN single point (24 atoms, 36 k-points): 11 s on 4 vCPUs (Intel Xeon).", "r²SCAN single point (24 atoms, 150 k-points): 11 s on 16 vCPUs (AMD EPYC).", "r²SCAN single point with band energies (24 atoms, 36 k-points, bands at 101 k-points): 29 s on 16 vCPUs (Intel Xeon).", "r²SCAN single point with band energies (24 atoms, 36 k-points, bands at 5 k-points): 11 s on 4 vCPUs (Intel Xeon).", "r²SCAN+SOC single point with band energies (24 atoms, 36 k-points, with a search for the band edges over many further k-points): 13 s on 16 vCPUs (AMD EPYC).", "Together these used 16 vCPU-minutes."]}}